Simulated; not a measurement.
{"formula": "GaN", "crystal": "GaN", "space_group": "P6_3mc", "property": "how much a point defect lowers the lattice thermal conductivity", "of": {"defect": "Gd on Ga's site", "site": "2b (0.3333, 0.6667, 0)", "charge": 0, "unpaired_electrons": 0, "guest's_distance_from_that_site_in_r²SCAN_Å": 0.05, "masses_amu": {"Gd": 157.2, "Ga": 69.7}, "1e20_per_cm3_as_percent_of_the_atoms": 0.11}, "series": ["Defects on Ga's site in GaN, at a charge of 0, as scatterers of heat", "Gd on Ga's site in GaN, at each charge, as a scatterer of heat", "Gd on Ga's site in different crystals, at a charge of 0, as a scatterer of heat"], "method": {"programs": "VASP 6.6.1 for the forces, phono3py 4.13 for three-phonon scattering and the Boltzmann equation, FourPhonon 1.3 for four-phonon scattering, and our own scripts for the sum over the three lowest branches, isotope scattering (by Tamura's formula), relaxations, force constants and T-matrix", "steps": ["The defect's spin and starting structure were taken from a separate search of ours in VASP, among several structures. By that search's energies in r²SCAN, set against HSE06's band edges, this is its stable charge for Fermi levels from 0 to 3.21 eV above the valence-band top, in a gap of 3.21 eV.", "It was relaxed in r²SCAN in supercells of 72 and 192 sites, and from r²SCAN's structure in HSE06 and in PBEsol in 72, each at that method's own lattice constants. Since one k-point can distort a defect in the small supercell, r²SCAN relaxed it there with 3 symmetric ones, and the force that one alone then leaves was taken out of the other two methods' relaxations. Its distances and stretching constants are given for the large supercell in r²SCAN, and for the small one in the other two.", "In each of those, force constants were calculated for the guest and its first neighbours, and for any far-moved or spin-bearing atoms and their neighbours, by moves of ±0.02 Å, with symmetry used for equivalent atoms. In r²SCAN's small supercell that was done for the nearest 18 atoms, out to about the second neighbours, and every method takes the outer ones' part from there. HSE06 and PBEsol take the change from the small supercell to the large one from r²SCAN. Further out, to about 9 Å, the change in the force constants comes from the defect's strain and the pure crystal's third-order constants.", "Each phonon's rate of scattering is the T-matrix's, which holds to all orders for one defect in an endless crystal (after Mingo and others, 2010). It's averaged over the defect's orientations, multiplied by the concentration, and added to the phonon's other rates. A rate that is given for a frequency is a weighted mean over the phonons within about 12% of it, each scaled to it as the fourth power (or within about 20% and as the square, for the pure crystal's). So near a sharp resonance it can be far from the rate at that very frequency. Mass and bonds interfere, so their separate parts don't add up to the whole. A resonance here is a frequency at which one scattering channel's phase shift rises through an odd multiple of π/2, where that channel scatters as strongly as it can. It may be sharp or very broad, and is counted only if the shift goes on by at least 0.1π before it falls back. The shifts are found with the crystal's spectrum smoothed over about 0.2% of its highest frequency, so a resonance that needs a sharper feature of that spectrum, such as a flat band's edge, isn't counted. In 200 tests on coarser grids of frequencies and wavevectors, 96% gave the same result within 3%. In the others the lowest resonance moved by up to 60%, or was found on only one grid.", "The pure crystal was relaxed in each method, at 0 K and with no thermal expansion. HSE06's was relaxed in r²SCAN with the hybrid's change in the forces and stress added, as found in a supercell of 72 atoms.", "Its harmonic force constants come from moving each atom by ±0.02 Å, in r²SCAN in a supercell of 192 atoms. HSE06's and PBEsol's are those, plus the method's own difference from r²SCAN in 72 atoms. Each supercell has one k-point, away from Γ, and a cutoff of 420 eV. The dipoles' long-range part has VASP's Born charges in PBEsol, and the electronic permittivity in r²SCAN from our DFT code. It's multiplied by 1.05 in HSE06 and 0.91 in PBEsol, as fitted to their distant force constants.", "Its third- and fourth-order constants were fitted to the forces in small, randomly shaken supercells, in r²SCAN and in PBEsol. HSE06 has no fit of its own. It takes r²SCAN's, with the third order multiplied by 0.99, the ratio of the two methods' cubic forces in one shaken supercell.", "The conductivity is the lattice's alone, with three-phonon, four-phonon and natural isotope scattering, and is a mean over directions unless one is named. Relaxation times were summed over a mesh of 10,935 wavevectors, except in the three lowest branches, which our own script summed over 6,000 distinct ones that crowd towards Γ. There the three- and four-phonon rates are interpolated, with the three-phonon ones near Γ calculated on meshes two and four times as fine. For longer waves than were calculated, both are taken to fall as the square of the frequency. What the full solution of the Boltzmann equation adds to the relaxation times' result was taken from a mesh of 2,025 wavevectors, and the tunnelling between branches was added."], "known_error": "This method missed our pass mark against measurements at 300 K. For 11 impurities that give few free carriers, r²SCAN's added thermal resistivity is typically off by a factor of 1.6, either way, where the mark was 1.5. The worst three are off by 2.5 to 3, and the conductivity itself typically by 22%. Of 21 pairs of their samples that differ clearly, 15 are in the right order. A twelfth impurity gave no result. The change in the force constants is cut off beyond the nearest atoms, in every method alike. Against r²SCAN's own forces for a frozen sound wave, on ten dopants, that put the bonds' part of the scattering off by about 10% in the middle of the acoustic band, and by a typical factor of 1.5 (2.7 at worst) at the lowest frequencies tested, either way. Against published calculations of 12 defects, r²SCAN's added resistivity is within 40% for nine. For three shallow dopants it's about two to four times smaller than theirs, which we haven't explained."}, "results": {"r²SCAN": {"mean_conductivity_at_300_K_W_per_m_K": {"pure": 236, "1e17 per cm³": 235, "1e18 per cm³": 226, "1e19 per cm³": 183, "1e20 per cm³": 94.2, "1e21 per cm³": 29.5}, "defects_per_cm3_that_lower_it_by": {"a tenth": 2.8e+18, "half": 5.6e+19}, "with_1e20_defects_per_cm3": {"fall_at_300_K_percent": 60, "added_thermal_resistivity_at_300_K_m_K_per_kW": 6.4, "conductivity_at_300_K_with_part_of_the_scattering_W_per_m_K": {"the change of mass alone": 126, "the change of the bonds alone": 126}, "other_conductivities_W_per_m_K": {"across c, at 300 K": {"pure": 234, "with_defects": 93.7}, "along c, at 300 K": {"pure": 241, "with_defects": 95.3}, "at 200 K": {"pure": 388, "with_defects": 123}, "at 400 K": {"pure": 169, "with_defects": 77.9}, "at 600 K": {"pure": 106, "with_defects": 58.4}, "with boundaries that limit free paths to 20 nm, at 300 K": {"pure": 21.3, "with_defects": 16.7}, "with boundaries that limit free paths to 100 nm, at 300 K": {"pure": 61.5, "with_defects": 36.0}, "with boundaries that limit free paths to 1000 nm, at 300 K": {"pure": 147, "with_defects": 60.1}}, "below_which_half_of_the_heat_is_carried_by_relaxation_times_at_300_K": {"frequency_THz": {"pure": 3.5}, "free_path_nm": {"pure": 350}}, "mean_scattering_rates_of_phonons_at_300_K_per_ns": {"1 THz": {"by_the_defects": 0.32, "by_their_mass_alone": 0.079, "by_their_bonds_alone": 0.19, "in_the_pure_crystal": 1.3}, "1.5 THz": {"by_the_defects": 2.5, "by_their_mass_alone": 0.47, "by_their_bonds_alone": 1.1, "in_the_pure_crystal": 2.2}, "2 THz": {"by_the_defects": 18, "by_their_mass_alone": 2.0, "by_their_bonds_alone": 4.1, "in_the_pure_crystal": 3.9}, "3 THz": {"by_the_defects": 220, "by_their_mass_alone": 28, "by_their_bonds_alone": 52, "in_the_pure_crystal": 12}, "4 THz": {"by_the_defects": 60, "by_their_mass_alone": 87, "by_their_bonds_alone": 90, "in_the_pure_crystal": 30}, "6 THz": {"by_the_defects": 40, "by_their_mass_alone": 29, "by_their_bonds_alone": 24, "in_the_pure_crystal": 27}}}, "lowest_resonance": {"frequency_THz": 2.6}, "the_guest's_neighbours": [{"to": "3 N", "distance_Å": 2.2, "stretching_constant_eV_per_Å2": 11.2}, {"to": "1 N", "distance_Å": 2.22, "stretching_constant_eV_per_Å2": 9.9}], "Ga's_neighbours_in_the_pure_crystal": [{"to": "4 N", "distance_Å": 1.95, "stretching_constant_eV_per_Å2": 8.2}], "principal_stiffnesses_against_moving_that_atom_alone_eV_per_Å2": {"Gd": [19.0, 22.1, 22.1], "Ga in the pure crystal": [18.7, 19.2, 19.2]}}, "HSE06": {"mean_conductivity_at_300_K_W_per_m_K": {"pure": 234, "1e17 per cm³": 233, "1e18 per cm³": 224, "1e19 per cm³": 183, "1e20 per cm³": 95.9, "1e21 per cm³": 31.0}, "defects_per_cm3_that_lower_it_by": {"a tenth": 2.9e+18, "half": 5.9e+19}, "with_1e20_defects_per_cm3": {"fall_at_300_K_percent": 59, "added_thermal_resistivity_at_300_K_m_K_per_kW": 6.2, "conductivity_at_300_K_with_part_of_the_scattering_W_per_m_K": {"the change of mass alone": 128, "the change of the bonds alone": 127}, "other_conductivities_W_per_m_K": {"across c, at 300 K": {"pure": 235, "with_defects": 96.3}, "along c, at 300 K": {"pure": 234, "with_defects": 95.0}, "at 200 K": {"pure": 390, "with_defects": 127}, "at 400 K": {"pure": 167, "with_defects": 78.6}, "at 600 K": {"pure": 104, "with_defects": 58.3}, "with boundaries that limit free paths to 20 nm, at 300 K": {"pure": 21.5, "with_defects": 16.9}, "with boundaries that limit free paths to 100 nm, at 300 K": {"pure": 60.9, "with_defects": 35.9}, "with boundaries that limit free paths to 1000 nm, at 300 K": {"pure": 144, "with_defects": 59.5}}, "below_which_half_of_the_heat_is_carried_by_relaxation_times_at_300_K": {"frequency_THz": {"pure": 3.4}, "free_path_nm": {"pure": 370}}, "mean_scattering_rates_of_phonons_at_300_K_per_ns": {"1 THz": {"by_the_defects": 0.31, "by_their_mass_alone": 0.075, "by_their_bonds_alone": 0.18, "in_the_pure_crystal": 1.2}, "1.5 THz": {"by_the_defects": 2.3, "by_their_mass_alone": 0.45, "by_their_bonds_alone": 1.0, "in_the_pure_crystal": 2.1}, "2 THz": {"by_the_defects": 17, "by_their_mass_alone": 1.8, "by_their_bonds_alone": 3.8, "in_the_pure_crystal": 3.9}, "3 THz": {"by_the_defects": 230, "by_their_mass_alone": 25, "by_their_bonds_alone": 46, "in_the_pure_crystal": 12}, "4 THz": {"by_the_defects": 63, "by_their_mass_alone": 94, "by_their_bonds_alone": 95, "in_the_pure_crystal": 30}, "6 THz": {"by_the_defects": 41, "by_their_mass_alone": 30, "by_their_bonds_alone": 25, "in_the_pure_crystal": 29}}}, "lowest_resonance": {"frequency_THz": 2.6}, "the_guest's_neighbours": [{"to": "3 N", "distance_Å": 2.17, "stretching_constant_eV_per_Å2": 11.9}, {"to": "1 N", "distance_Å": 2.21, "stretching_constant_eV_per_Å2": 10.1}], "Ga's_neighbours_in_the_pure_crystal": [{"to": "3 N", "distance_Å": 1.94, "stretching_constant_eV_per_Å2": 8.1}, {"to": "1 N", "distance_Å": 1.95, "stretching_constant_eV_per_Å2": 7.6}], "principal_stiffnesses_against_moving_that_atom_alone_eV_per_Å2": {"Gd": [19.1, 22.6, 22.6], "Ga in the pure crystal": [18.4, 19.4, 19.4]}}, "PBEsol": {"mean_conductivity_at_300_K_W_per_m_K": {"pure": 221, "1e17 per cm³": 220, "1e18 per cm³": 212, "1e19 per cm³": 173, "1e20 per cm³": 90.8, "1e21 per cm³": 28.9}, "defects_per_cm3_that_lower_it_by": {"a tenth": 3e+18, "half": 6e+19}, "with_1e20_defects_per_cm3": {"fall_at_300_K_percent": 59, "added_thermal_resistivity_at_300_K_m_K_per_kW": 6.5, "conductivity_at_300_K_with_part_of_the_scattering_W_per_m_K": {"the change of mass alone": 121, "the change of the bonds alone": 120}, "other_conductivities_W_per_m_K": {"across c, at 300 K": {"pure": 220, "with_defects": 90.7}, "along c, at 300 K": {"pure": 223, "with_defects": 91.1}, "at 200 K": {"pure": 367, "with_defects": 119}, "at 400 K": {"pure": 157, "with_defects": 74.6}, "at 600 K": {"pure": 97.0, "with_defects": 55.1}, "with boundaries that limit free paths to 20 nm, at 300 K": {"pure": 20.6, "with_defects": 16.3}, "with boundaries that limit free paths to 100 nm, at 300 K": {"pure": 58.6, "with_defects": 34.8}, "with boundaries that limit free paths to 1000 nm, at 300 K": {"pure": 138, "with_defects": 57.8}}, "below_which_half_of_the_heat_is_carried_by_relaxation_times_at_300_K": {"frequency_THz": {"pure": 3.4}, "free_path_nm": {"pure": 350}}, "mean_scattering_rates_of_phonons_at_300_K_per_ns": {"1 THz": {"by_the_defects": 0.36, "by_their_mass_alone": 0.086, "by_their_bonds_alone": 0.21, "in_the_pure_crystal": 1.3}, "1.5 THz": {"by_the_defects": 2.8, "by_their_mass_alone": 0.52, "by_their_bonds_alone": 1.2, "in_the_pure_crystal": 2.4}, "2 THz": {"by_the_defects": 24, "by_their_mass_alone": 2.2, "by_their_bonds_alone": 4.6, "in_the_pure_crystal": 4.1}, "3 THz": {"by_the_defects": 180, "by_their_mass_alone": 35, "by_their_bonds_alone": 64, "in_the_pure_crystal": 13}, "4 THz": {"by_the_defects": 55, "by_their_mass_alone": 71, "by_their_bonds_alone": 75, "in_the_pure_crystal": 33}, "6 THz": {"by_the_defects": 37, "by_their_mass_alone": 27, "by_their_bonds_alone": 20, "in_the_pure_crystal": 29}}}, "lowest_resonance": {"frequency_THz": 2.5}, "the_guest's_neighbours": [{"to": "3 N", "distance_Å": 2.18, "stretching_constant_eV_per_Å2": 11.7}, {"to": "1 N", "distance_Å": 2.21, "stretching_constant_eV_per_Å2": 10.1}], "Ga's_neighbours_in_the_pure_crystal": [{"to": "4 N", "distance_Å": 1.95, "stretching_constant_eV_per_Å2": 7.9}], "principal_stiffnesses_against_moving_that_atom_alone_eV_per_Å2": {"Gd": [18.7, 21.7, 21.7], "Ga in the pure crystal": [17.7, 18.4, 18.4]}}}, "agreement": "At 300 K, 1e20 of these defects per cm³ lower the mean conductivity by 60% in r²SCAN, 59% in HSE06 and 59% in PBEsol. So the methods agree closely on the added resistivity, whose largest value is 1.05 times the smallest. Beside that of the Ga that it replaces, the guest's mean stiffness is 11% higher in r²SCAN, 13% higher in HSE06 and 14% higher in PBEsol. In every method the changes of mass and of the bonds scatter about equally. The lowest resonance is at 2.6 THz in r²SCAN, 2.6 THz in HSE06 and 2.5 THz in PBEsol.", "structure": {"host": {"cell_in_Å": {"r²SCAN": {"a": 3.189, "c": 5.193}, "HSE06": {"a": 3.184, "c": 5.18}, "PBEsol": {"a": 3.181, "c": 5.182}}, "sites_in_r²SCAN": [["Ga", "2b", 0.3333, 0.6667, 0.0], ["N", "2b", 0.3333, 0.6667, 0.3768]], "starting_structure": "a calculated one from the Materials Project"}, "the_guest's_place_in_r²SCAN_as_fractions_of_the_cell": [0.332, 0.666, 0.991], "nearby_atoms_in_r²SCAN_in_Å_from_the_guest_with_x_along_a_and_y_in_the_plane_of_a_and_b": [["Gd", 0.0, 0.0, 0.0], ["N", 1.81, -1.04, -0.68], ["N", 0.0, 2.09, -0.68], ["N", -1.81, -1.04, -0.68], ["N", 0.0, 0.0, 2.22], ["N", 0.0, 0.0, -3.13], ["Ga", 1.65, -0.95, -2.6], ["Ga", 0.0, 1.91, -2.6], ["Ga", -1.65, -0.95, -2.6], ["Ga", -1.61, 2.83, 0.04], ["Ga", 1.64, -2.81, 0.04], ["Ga", -3.25, -0.01, 0.04], ["Ga", -1.64, -2.81, 0.04], ["Ga", 3.25, -0.01, 0.04], ["Ga", 1.62, 2.83, 0.04], ["Ga", 1.62, -0.93, 2.7], ["Ga", 0.0, 1.87, 2.7], ["Ga", -1.61, -0.93, 2.7]]}, "notes": {"on all the methods": ["These values are for this defect alone, spread at random, with no clusters or precipitates. The higher concentrations may be far more than the crystal can dissolve.", "The 4f electrons of Gd are held in the core, as many as Gd³⁺ has.", "Spin–orbit coupling is left out.", "In r²SCAN, the added resistivity at 1e20 per cm³ changes by 1.7% without the finest mesh of wavevectors, by relaxation times, and by 2.9% if the second neighbours' own force constants come from the strain alone.", "In the small supercell, one k-point leaves a force of up to 0.15 eV/Å in r²SCAN on the structure that was relaxed with several. So the defect feels its periodic images strongly there, and the other methods' differences from r²SCAN are less sure.", "The pure crystal's own force constants and scattering rates were calculated once beforehand, in 599 core-hours, which the runs below leave out."]}, "run_times": ["r²SCAN relaxation in VASP, 2 runs (72 to 192 atoms): 956 to 2,730 s each on 32 vCPUs (AMD EPYC).", "r²SCAN relaxation in VASP (72 atoms): 146 s on 16 vCPUs (Intel Xeon).", "r²SCAN force constants in VASP, 2 runs (72 atoms): 1,676 to 2,068 s each on 16 vCPUs (AMD EPYC).", "the change in the force constants, and the supercell's stability, 4 runs: 1 to 3 s each on 4 vCPUs (AMD EPYC, Intel Xeon).", "r²SCAN force constants in VASP, 3 runs (192 atoms): 2,911 to 5,327 s each on 32 vCPUs (AMD EPYC, Intel Xeon).", "the T-matrix, and the Boltzmann equation in phono3py, 3 runs: 261 to 307 s each on 16 vCPUs (AMD EPYC).", "the scattering's phase shifts, for any resonances, 3 runs: 88 to 94 s each on 16 vCPUs (AMD EPYC).", "HSE06 relaxation in VASP (72 atoms): 929 s on 32 vCPUs (AMD EPYC).", "HSE06 force constants in VASP, 3 runs (72 atoms): 1,301 to 2,214 s each on 32 vCPUs (AMD EPYC).", "PBEsol relaxation in VASP (72 atoms): 181 s on 16 vCPUs (Intel Xeon).", "PBEsol force constants in VASP (72 atoms): 1,038 s on 16 vCPUs (AMD EPYC)."]}